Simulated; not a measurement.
{"formula": "TiTaZn4", "space_group": "F-43m", "property": "a calculation that gave no result", "of": {"calculation": "magnetocrystalline anisotropy", "settings": {"functional": "r2SCAN", "self-consistent": false}}, "method": {"name": "magnetocrystalline anisotropy, for the crystal as relaxed in r²SCAN", "program": "dft"}, "notes": ["The remaining notes are on the crystal's structure and ground state.", "r²SCAN can give a metal moments that are too large, or that the real one lacks, and can choose the wrong order."], "caution": "The crystal's structure or ground state is in some doubt; see the notes after the results.", "structure": {"cell": {"a": 7.054}, "sites": [["Ti", "4a", 0, 0, 0], ["Ta", "4c", 0.25, 0.25, 0.25], ["Zn", "16e", 0.6249, 0.6249, 0.6249]], "relaxed_in": "r²SCAN", "starting_structure": "a calculated one from the Alexandria database"}, "ground_state": {"method": "r²SCAN", "program": "dft", "energy_above_hull_meV_per_atom": 58, "magnetic_order": "antiferromagnetic"}, "notes_on_the_results": {"notes": ["The anisotropy is not settled, since the spins' response to spin–orbit coupling could not be solved.", "The remaining notes are on the crystal's structure and ground state.", "In its magnetic order, a distortion strains the crystal by up to 0.8% and shifts atoms by up to 0.03 Å, which is averaged out in the structure that is given."]}, "run_times": {"this_calculation": ["r²SCAN single point with force-theorem magnetic anisotropy, stopped by an error (12 atoms, 256 k-points, spin-polarised): 36 s on 16 vCPUs (AMD EPYC)."]}}